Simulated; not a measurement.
{"formula": "AgZn2InS4", "space_group": "I-42m", "property": "point defect", "of": {"defect": "N on S's site"}, "method": {"name": "DD-RSH-CAM supercell at one k-point, with the atoms held where r²SCAN left them after a search in PBEsol, and corrected for its size", "program": "VASP 6.6.1, with our DFT code for the band gap and the permittivities, and pydefect 0.10.1 for the correction", "known_error": "Four deep acceptors' levels were 0.4 to 1.2 eV deeper than measured."}, "notes": ["Charges from +3 to −1 were calculated, in a supercell of 48 atoms whose images lie 10.5 Å apart. There, at one mean-value k-point, away from Γ, VASP relaxed 15 defect structures with PBEsol, and then, with r²SCAN, the best at each charge that the defect held. A relaxation stops, often at its first step in the second functional, once it is predicted to gain under 4 meV more in the first or 8 meV in the second, and that gain is counted. One that runs out of steps may have up to 50 meV left. The size correction (after Kumagai and Oba) uses a static permittivity of 9.1 to 9.3 by axis.", "Only the nearest neighbours are listed, so longer bonds may be left out.", "The remaining notes are on the crystal's structure and ground state.", "r²SCAN puts Cu's and Ag's filled d levels too high, so such a compound's gap is typically 0.6 to 1.1 eV too narrow, and can close."], "caution": "Some of these results are doubtful; see the notes after them.", "values": {"host_band_gap_eV": 2.75, "stable_charges": null, "transition_levels": [{"charges": "+2/0", "above_valence_band_eV": null, "below_conduction_band_eV": null}, {"charges": "0/-1", "above_valence_band_eV": 1.05, "below_conduction_band_eV": 1.7}]}, "structure": {"cell": {"a": 5.588, "c": 11.236}, "sites": [["Ag", "2a", 0, 0, 0], ["Zn", "4d", 0, 0.5, 0.25], ["In", "2b", 0, 0, 0.5], ["S", "8i", 0.2455, 0.2455, 0.3637]], "relaxed_in": "r²SCAN", "starting_structure": "a calculated one, made by putting other elements into a structure from the Materials Project or the Crystallography Open Database and relaxing it with the learned potential PET-OMat"}, "ground_state": {"method": "r²SCAN", "program": "our DFT code", "energy_above_hull_meV_per_atom": 18, "magnetic_order": "none"}, "notes_on_the_results": {"notes": ["VASP then ran DD-RSH-CAM on six of the defect's structures and on the perfect cell, with the atoms held. Those are the states that were stable in r²SCAN or might become so, and the hybrid hasn't tested any other charge. The valence-band top is the perfect cell's highest level, moved by r²SCAN's step from its k-point to the true top, and the gap of 2.8 eV is DD-RSH-CAM's by our DFT code. DD-RSH-CAM's share of exact exchange falls from 100% at short range to 17% at long range, which is the inverse of the crystal's electronic permittivity, and is half way between at 0.4 Å.", "At a charge of +1 it was run only without spin, between two states that have spin. So a lower state there may have been missed, and the level that skips it isn't settled.", "As the Fermi level rises through the gap, the defect's charge seems to go from +2 to 0, then −1. (+2/0) isn't settled, and came out 0.16 eV above the valence-band top and 2.59 eV below the conduction-band bottom. It takes more than one electron at once (negative U), and there the charge +1 lies 0.43 eV higher. (0/−1) lies 1.05 eV above the valence-band top and 1.70 eV below the conduction-band bottom.", "Counting from the valence-band top, the study from r²SCAN's energies, in HSE06's gap of 2.2 eV, has (0/−1) at 0.64 eV. That puts (0/−1) 1.53 eV below HSE06's conduction-band bottom.", "At a charge of −1, it has 2 Zn at 1.95 Å, 1 In at 2.10 Å and 1 Ag at 2.24 Å, where S had 2 Zn at 2.35 Å, 1 In at 2.47 Å and 1 Ag at 2.53 Å. At a charge of 0, with one unpaired electron and 66% of the atoms' spin on one N, it has 2 Zn at 2.00 Å, 1 In at 2.16 Å and 1 Ag at 2.24 Å, where S had 2 Zn at 2.35 Å, 1 In at 2.47 Å and 1 Ag at 2.53 Å. At a charge of +2, with one unpaired electron and 60% of the atoms' spin on one N, it has 1 S at 1.73 Å, 2 Zn at 2.06 to 2.14 Å and 1 Ag at 2.26 Å, where S had 2 Zn at 2.35 Å, 1 In at 2.47 Å and 1 Ag at 2.53 Å (of which 1 In is now 4.48 Å away), and lies 1.3 Å off the site, and one S atom has moved 0.8 Å towards the defect's site.", "At a charge of +2, DD-RSH-CAM leaves a force of 1.4 eV/Å, net of any in the perfect cell, on an atom, so that state might gain up to some tenths of an eV by relaxing.", "That near the valence-band top, and at so high a charge, (+2/0) may not lie in the gap at all, given the error of the correction for the cell's size."]}, "run_times": {"this_property": ["Our DFT code, r²SCAN DFPT permittivity and Born charges with their ground state (8 atoms, 5×5×5 k-mesh, 7×7×7 k-mesh for the density and further k-points of its own for the field's response): 27 s on 16 vCPUs (AMD EPYC).", "Our DFT code, RPA@r²SCAN dielectric matrix at one q-point with its ground state (8 atoms, 4 k-points, 732 empty bands, 150 eV screening cutoff): 15 s on 16 vCPUs (AMD EPYC).", "Our DFT code, DD-RSH-CAM single point (8 atoms, 75 k-points): 29 s on 16 vCPUs (AMD EPYC).", "Our DFT code, r²SCAN single point (8 atoms, 75 k-points): 9 s on 4 vCPUs (AMD EPYC).", "Our DFT code, HSE06 single point (8 atoms, 75 k-points): 25 s on 16 vCPUs (AMD EPYC).", "Our DFT code, r²SCAN single point with band energies (8 atoms, 147 k-points, bands at 4 k-points): 10 s on 4 vCPUs (AMD EPYC).", "Our DFT code, r²SCAN DFPT Γ-point phonons, permittivity and Born charges with their ground state (8 atoms, 5×5×5 k-mesh, 7×7×7 k-mesh for the density and further k-points of its own for the field's response): 28 s on 16 vCPUs (AMD EPYC).", "pydefect, finite-size charge corrections, 25 runs: 2 to 4 s each on 4 vCPUs, summing to 60 s.", "Its runs, timed or not, include those on the perfect crystal, and the semilocal search for the defect's structures."]}}